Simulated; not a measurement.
{"formula": "CaPd2P", "space_group": "Cmcm", "property": "relaxed structure and formation energy", "method": {"name": "r²SCAN", "program": "dft", "known_error": "On compounds other than oxides and halides in our tests, it missed measured formation enthalpies by 0.06 eV per atom and volumes by 1.6% on average. Its competing phases and elements may have used any of our builds. Put on one zero, their energies agreed within 0.13 meV per atom in nine of ten, but about one magnetic run in fifty ended in another state."}, "notes": ["A learned potential took the relaxation's first steps, and DFT finished it. No distortion of lower symmetry was looked for, except any that an order of spins or orbitals brings, so the crystal may be unstable against one.", "The hull is built from a list of measured and predicted phases of these elements, in the same method. Most of those were relaxed by a learned potential and then loosely by DFT, which in a few left the potential's cell as it was.", "In our tests the cohesive energies of 22 transition metals missed by 0.4 eV per atom on average, and a compound carries its elements' errors in proportion.", "The states at the Fermi level are averaged over about 0.1 eV.", "The formation energy is relative to fcc Ca, fcc Pd (ferromagnetic in r²SCAN, unlike the real metal; the moments lower that metal by about 10 meV per Pd atom) and black P (measured enthalpies usually start from red P or else from white P, which lies higher).", "Our list of phases has no other structure of this formula, so none was compared."], "structure": {"cell": {"a": 4.054, "b": 9.962, "c": 6.975}, "sites": [["Ca", "4c", 0, 0.0548, 0.25], ["Pd", "8f", 0, 0.3433, 0.0543], ["P", "4c", 0, 0.7699, 0.25]], "relaxed_in": "r²SCAN", "before_relaxation": {"source": "a calculated one from the Alexandria database", "space_group": "Cmcm", "cell": {"a": 4.057, "b": 10.028, "c": 7.04}, "sites": [["Ca", "4c", 0, 0.0545, 0.25], ["Pd", "8f", 0, 0.3442, 0.0542], ["P", "4c", 0, 0.77, 0.25]]}}, "values": {"formation_energy_eV_per_atom": -0.851, "energy_above_hull_meV_per_atom": 106, "cohesive_energy_eV_per_atom": 4.27, "band_gap_eV": 0.0, "states_at_fermi_level_per_eV_per_atom": 0.38, "unenhanced_sommerfeld_coefficient_mJ_per_K2_per_mol_of_atoms": 0.89, "density_g_per_cm3": 6.69, "volume_Å3_per_atom": 17.6, "magnetic_order": "none", "dimensions_of_bonding": 3, "is_polar": false, "nearest_neighbours_Å": {"Pd–P": 2.4, "Ca–P": 2.84}, "neighbours": {"Ca": "3 P (1 at 2.84 and 2 at 2.95 Å) and 10 Pd (4 at 3.11, 2 at 3.18 and 4 at 3.23 Å)", "Pd": "3 P (1 at 2.40 and 2 at 2.55 Å), 3 Pd (1 at 2.73 and 2 at 2.85 Å) and 5 Ca (2 at 3.11, 1 at 3.18 and 2 at 3.23 Å) [1 more Pd at 3.21 Å]", "P": "6 Pd (2 at 2.40 and 4 at 2.55 Å) and 3 Ca (1 at 2.84 and 2 at 2.95 Å)"}, "shortest_distances_of_other_pairs_Å": {"Ca–Ca": 3.65}, "lowest_mixture_of_other_formulas": [{"formula": "CaPd3P", "space_group": "Aea2", "share_of_atoms": 0.625, "formation_energy_eV_per_atom": -0.852, "structure_is_from": "OQMD"}, {"formula": "CaPdP", "space_group": "Pmc2_1", "share_of_atoms": 0.375, "formation_energy_eV_per_atom": -1.133, "structure_is_by_analogy": true}], "energy_above_that_mixture_meV_per_atom": 106}, "notes_on_the_results": {"notes": ["Through its 3 P, Ca shares edges with 2 Pd, and corners with 6 Ca (Ca–P–Ca 87 to 137°) and 14 Pd. Through its 3 P, Pd shares edges with 1 Ca and 3 Pd, and corners with 7 Ca and 9 Pd (Pd–P–Pd 105 to 147°).", "No lower state came from starting with parallel spins."]}, "run_times": {"relaxation_and_ground_state": ["The learned potential PET-MAD, first guess at the structure, which DFT may not use (8 atoms): 18 s on 4 vCPUs (Intel Xeon).", "r²SCAN single point, 5 runs (8 atoms): from 5 s (240 k-points, light settings) to 23 s (600 k-points) on 4 vCPUs, summing to 63 s.", "r²SCAN relaxation, 2 runs (8 atoms): 13 s (300 k-points, 6 steps) and 18 s (600 k-points, 4 steps) on 16 vCPUs (Intel Xeon).", "r²SCAN single point with band energies (8 atoms, 320 k-points, bands at 286 k-points): 17 s on 16 vCPUs (Intel Xeon).", "Together these used 18 vCPU-minutes."]}}